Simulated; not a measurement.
{"step": "Al(CH3)(Cp)* → Al(Cp)* + CH3*", "abbreviations": {"Cp": "cyclopentadienyl, C5H5"}, "face": "Al₃Ti(110)", "about": "Part of a network of reactions for the thermal atomic layer deposition of Al3Ti on itself. The slab was cut from the crystal at rev-vdW-DF2's lattice (a = 3.833, c = 8.610 Å), and is 8.1 Å thick, with its lowest 57% of atoms held and Al outermost. In rev-vdW-DF2 it had the lowest surface energy of 23 endings of 9 low-index faces that aren't polar, each in its smallest cell, at chemical potentials midway between those of the film's equilibria with its two neighbouring solids. In rev-vdW-DF2's tests of this slab with Cl, CO and an adatom, a finer k-mesh than the energies' moved an energy of adsorption by up to 0.03 eV (1.9%), a wider cell (where the site was the same) by 0.007 eV (0.5%), and more held layers by 0.07 eV (4.5%), where the percentages are of those energies' mean size.", "method": "Plane-wave PAW DFT in our DFT code. rev-vdW-DF2 made the structures and vibrations, from starts that learned potentials proposed, and r²SCAN+rVV10, optB88-vdW and RPBE are single points on those structures. optB88-vdW is close kin to rev-vdW-DF2, so their agreement shows little, and RPBE has no dispersion, so it binds large fragments too weakly. A star marks what is adsorbed. Each fragment is alone in its cell on a clean face, where a film that grows is crowded and rough. Energies are electronic, with no zero-point energy unless they say so. The slab is Al66Ti18, with its lowest 48 atoms held, in a cell of 1.40 nm² by 25 Å, with a dipole correction. Its k-mesh is 2×2 shifted for structures and 3×3 shifted for energies, which are extrapolated from a Gaussian smearing of 0.2 eV. Each energy had a search for lower electronic states. rev-vdW-DF2's also tested for a magnet, and the other methods have spin only where it found one. Wavenumbers are with the slab held still, so by the reduced mass the stretch of a bond to one of its atoms is too low, by up to about half where that atom is much the lighter. Reactants and products are each at their lowest found, and apart, from runs that aren't among those timed here. Atoms count as bonded within 1.22 times the sum of their covalent radii plus 0.1 Å, and hollows of different stacking aren't told apart.", "search": "The learned potential PET-MAD began 18 scans and 40 guesses with the bonds half made, and refined the lowest, which it also tried at 24 other places. Another learned potential climbed from 32 copies of the lowest tops. DFT tried 3 of the lowest paths, and a lower one may exist. Moves between sites and conformers are taken to be faster than the step. One calculator jumped between all these structures, which is the likely cause of any warning on its trajectory's energy.", "known_errors": ["Against 15 barriers of small molecules on Ru, Rh, Ir and NiAl, derived from measurements (three are those of functionals that match molecular beams, one of them RPBE), the mean absolute error was 0.41 eV (46% of the mean size) in rev-vdW-DF2, 0.50 (55%) in r²SCAN+rVV10, 0.35 (39%) in optB88-vdW and 0.16 (18%) in RPBE. On average rev-vdW-DF2 put the 7 from the gas 0.56 eV (77%) too low, the 5 splittings on the surface 0.29 eV (31%) too low and the 3 recombinations 0.28 eV (22%) too high. In rev-vdW-DF2, 29 differences between them of over 0.2 eV (0.87 on average) were 58% off, and 86% had the right sign. So rev-vdW-DF2 missed our pass mark (0.2 eV and 25%, with differences under 50% off and 85% right in sign). RPBE met it. Trends between faces are barely tested. No measured case had a halogen, a precursor or a large ligand, or was on Mo or a silicide.", "In all 26 whole reactions that were checked against tabulated enthalpies (of metal halides, carbonyls and RuO₄), all four methods put the way from the gaseous precursor to the film too far uphill, by a mean 1.6 to 1.9 eV a molecule (47% to 57% of the mean size). Their spread doesn't show this error, and how it's shared among the steps is unknown.", "A random 162 steps were searched again on PET-MAD alone, about three times as hard and from another seed. In rev-vdW-DF2 its top was over 0.1 eV lower (about 14% of a typical barrier) in 24, and that much higher in 11. Only 10 of the lower ones were converged saddles that lead to the products, and those were at most 0.5 eV lower.", "As a test of the program alone, VASP made r²SCAN+rVV10 single points on the same structures for 1099 steps of smaller fragments without spin. Its barriers differed from our DFT code's by a mean 0.004 eV (0.6% of their mean size), and by at most 0.03."], "outcome": "The top is a saddle that was converged on DFT's forces, with a negative curvature along its mode. DFT relaxations from its two sides gave the structures before and after it. Those could stop at 0.05 eV/Å, so either may be a shelf and no true minimum.", "top_above_the_reactants_eV": {"rev-vdW-DF2": 0.11, "r²SCAN+rVV10": 0.12, "optB88-vdW": 0.11, "RPBE": 0.09, "range": "0.03 eV, 28% of their mean size (0.01 eV without RPBE)"}, "reaction_energy_eV": {"rev-vdW-DF2": 0.07, "r²SCAN+rVV10": 0.03, "optB88-vdW": 0.07, "RPBE": -0.21, "range": "0.28 eV, of values near zero (0.04 eV without RPBE)", "signs": "differ, but only by RPBE's"}, "rates": {"about": "By transition-state theory, at kT/h over the highest in free energy of the top and the two sides, with no tunnelling, diffusion or count of equivalent paths. Where two fragments meet, a constant is per site, and is to be multiplied by both coverages. The adsorbate's atoms vibrate harmonically on a rigid slab, with imaginary modes and those under 50 cm⁻¹ raised to that, which understates the entropy of what is loosely bound.", "°C": [200, 300, 400], "forward": {"rev-vdW-DF2_zero_point_change_to_the_top_eV": -0.02, "rev-vdW-DF2_prefactor_over_the_top_at_300_°C_per_s": "3.8e+12", "log10_rate_constant_per_s": {"rev-vdW-DF2": [11.6, 11.8, 12.0], "r²SCAN+rVV10": [11.5, 11.7, 11.9], "optB88-vdW": [11.6, 11.8, 11.9], "RPBE": [11.8, 12.0, 12.1], "range": [0.3, 0.3, 0.2], "range_without_RPBE": [0.1, 0.1, 0.1]}}, "backward": {"rev-vdW-DF2_zero_point_change_to_the_top_eV": -0.02, "rev-vdW-DF2_prefactor_over_the_top_at_300_°C_per_s": "2.7e+11", "log10_rate_constant_per_s": {"rev-vdW-DF2": [11.3, 11.3, 11.3], "r²SCAN+rVV10": [10.7, 10.9, 11.0], "optB88-vdW": [11.2, 11.2, 11.3], "RPBE": [8.4, 9.0, 9.3], "range": [2.9, 2.3, 2.0], "range_without_RPBE": [0.6, 0.4, 0.3]}}}, "in_rev-vdW-DF2": {"apart": {"Al(CH3)(Cp)*": "Al to 3 Al and 1 Ti; C to 1 Al", "Al(Cp)*": "Al to 4 Al and 1 Ti", "CH3*": "C to 1 Al"}, "along_the_path": {"before": {"eV_against_the_top_on_the_structures_mesh": -0.1, "parting_Al1–C2_Å": 2.03, "bonded": "Al to 3 Al and 1 Ti; C to 1 Al"}, "top": {"eV_against_the_top_on_the_structures_mesh": 0.0, "parting_Al1–C2_Å": 2.56, "bonded": "Al to 4 Al and 1 Ti; C to 1 Al"}, "after": {"eV_against_the_top_on_the_structures_mesh": -0.03, "parting_Al1–C2_Å": 3.12, "bonded": "Al to 4 Al and 1 Ti; C to 1 Al"}}, "at_the_top": {"bonds_to_the_slab_Å": {"Al1–Ti(s)": [2.53], "Al1–Al(s)": [2.68, 2.83, 2.93, 3.04], "C2–Al(s)": [2.1]}, "own_bonds_Å": {"Al1–C6": 2.55, "Al1–C8": 2.11, "C6–C8": 1.45, "C8–C10": 1.44, "C10–C12": 1.4, "C6–C14": 1.4, "C12–C14": 1.43}, "bader_charge_e": -0.87, "bader_charges_e": {"Al1": 0.62, "C2": -0.79, "C6": -0.13, "C8": -0.47, "C10": -0.1, "C12": -0.14, "C14": -0.12}, "work_function_eV": {"clean": 4.3, "with_it": 3.84}, "d_band_centre_of_the_bonded_atoms_when_clean_eV": 1.23, "largest_move_of_a_slab_atom_Å": 0.25, "wavenumbers_cm-1": "62i 50 62 82 102 127 147 168 173 203 228 384 410 527 582 607 618 734 757 766 817 822 852 879 979 990 1048 1056 1100 1162 1236 1314 1362 1388 1396 1400 1446 2902 2958 2994 3096 3105 3117 3126 3132", "structure_Å": "Al1 0.00 0.00 1.24; C2 1.21 -1.98 2.30; H3 1.67 -2.98 2.42; H4 1.89 -1.29 2.83; H5 0.26 -2.05 2.85; C6 0.86 1.50 3.11; H7 1.85 1.11 3.35; C8 -0.39 0.75 3.17; H9 -0.53 -0.15 3.77; C10 -1.44 1.69 2.88; H11 -2.51 1.46 2.89; C12 -0.86 2.93 2.60; H13 -1.40 3.85 2.37; C14 0.56 2.81 2.73; H15 1.27 3.62 2.61; Ti(s) -0.14 0.19 -1.28; Al(s) -1.52 -2.00 -0.06; Al(s) 1.26 2.33 -0.01; Al(s) 1.31 -2.10 0.21; Al(s) -1.51 2.33 0.00"}}, "run_times": ["a search for a fragment's poses with the learned potential PET-MAD (99 atoms): 727 s on 16 vCPUs (Intel Xeon).", "a search for a step's saddles with the learned potential PET-MAD (99 atoms): 1,580 s on 16 vCPUs (Intel Xeon).", "rev-vdW-DF2 search for a saddle and its ends in our DFT code, with the learned potential PET-MAD choosing the steps, 2 runs (99 atoms): 380 to 1,279 s each on 16 vCPUs (AMD EPYC).", "rev-vdW-DF2 relaxation of a slab in our DFT code (84 atoms): 22 s on 16 vCPUs (AMD EPYC).", "rev-vdW-DF2 single point on a slab in our DFT code, with a search for lower electronic states, 3 runs (84 to 99 atoms): 16 to 228 s each on 16 vCPUs (AMD EPYC).", "r²SCAN+rVV10 single point on a slab in our DFT code, with a search for lower electronic states, 2 runs (84 to 99 atoms): 87 to 98 s each on 16 vCPUs (AMD EPYC).", "optB88-vdW single point on a slab in our DFT code, with a search for lower electronic states, 2 runs (84 to 99 atoms): 23 to 38 s each on 16 vCPUs (AMD EPYC).", "RPBE single point on a slab in our DFT code, with a search for lower electronic states, 2 runs (84 to 99 atoms): 21 to 43 s each on 16 vCPUs (AMD EPYC, Intel Xeon).", "searches for saddles and their ends with a learned potential, and not DFT (99 atoms): 11 s on one shared H100.", "rev-vdW-DF2 force constants of an adsorbate by finite differences in our DFT code, 3 runs (99 atoms): 478 to 1,096 s each on 16 vCPUs (AMD EPYC, Intel Xeon)."]}